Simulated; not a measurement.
{"property": "binding of a point defect to a dislocation", "host": "GaP", "host_structure": "zinc-blende", "dislocation": "90° Shockley partial", "burgers_vector": "1/6⟨112⟩, 2.23 Å long", "line": "⟨110⟩", "glide_plane": "{111}", "core": "Ga core", "form": "glide set, with the double-period reconstruction", "defect": "Be in place of Ga", "series": ["Substitutes for Ga, and its vacancy, at the 90° Shockley partial (Ga core; double period) in GaP, by defect", "Be in place of Ga at the dislocations of GaP, by dislocation"], "definition": "The defect's energy in the perfect crystal less that at its best place found at the core, each over the same cell without it, so that a positive value means attraction. The defect is defined by the atoms added and removed, and may take any shape. The main value has the Fermi level at the middle of each method's own gap, and on each side the charge that HSE06 makes stable there, among those found. The cores' own bands keep their filling.", "cell": "A periodic cell of 576 atoms, 15.4 Å long along the line, has two straight dislocations of opposite sign, joined by a ribbon of intrinsic stacking fault. Each lies 19 Å from the nearest other, and the cell was strained to cancel its mean stress, except along the line. The two cores are chemically unlike, and can carry opposite charges, which shifts each one's electrostatic potential. One dislocation takes the defect.", "method": "Plane-wave PAW DFT in our DFT code, at 0 K, with no vibrations or spin–orbit coupling. Every run has a cutoff of 330 eV (the middle of its fade, and below the program's default for many elements) and Gaussian smearing of 0.01 eV. r²SCAN relaxed the structures, at its own lattice. The values in HSE06 and a dielectric-dependent r²SCAN hybrid (10.7% exact exchange, which is 1/ε∞ in r²SCAN) are single points on those. Each supercell's energy follows our DFT code's search for lower electronic states, magnetic ones included. The reference is a perfect supercell of 576 atoms with the same length along the line. Forces are under 0.02 eV/Å, at the k-point (¼, ¼, ¼). Charged cells have Kumagai and Oba's correction, with r²SCAN's static permittivity (a mean of 11.4), and the two cells are aligned by the potential at the atoms farthest from the cores. A charge counts only where our own test finds its carriers bound to the defect, and not spread through the cell or along a core. A carrier that only a hybrid's own relaxation would trap is missed.", "search": "At the core the learned potential PET-MAD made 64 relaxations, from unlike sites and from random leaps. At each charge of the main search another learned potential relaxed 44 starts. DFT relaxed 29 structures: the lowest of those and some sites picked for their strain or bonding, and at other charges its own lowest and some with a bond opened, and some for their likeness to the crystal's best. The perfect crystal was searched likewise, with 3 in DFT.", "known_errors": "This kind of calculation missed its small check against measurements. In Si, r²SCAN binds neutral O 44% and neutral B 90% more strongly than measured, and neutral Au 53% more weakly, though measurements average over sites. A weaker check of sites, mostly against images of nitride alloys, passed with 9 of 10: in eight cases in GaN, AlN and diamond (four from one experiment) r²SCAN puts the solute on the observed side of the core, as its size alone would, and in GaN it picks the dislocation that gathers more Al, but not the one that gathers more Mg. Binding energies in other hosts, and the charge levels, are unchecked. In 15 repeats, a cell with 1.8 times the atoms changed r²SCAN's binding by 0.025 eV (3%) on average, and by up to 0.08 eV (20%) for a charged dopant in GaAs. In 5, a longer line changed it by 0.016 eV (1%) on average. In 29 random cases, two searches from different seeds, one twice as wide and neither with exchanges of atoms, gave main values within 0.05 eV in 25. For a vacancy and an interstitial in SiC they differed by 0.6 and 0.7 eV (19 and 66%). In 6 cases the energy at some charge differed by over 0.1 eV, so the other charges and the levels are less sure. On 67 bindings in 14 semiconductors, r²SCAN in VASP differed by 0.024 eV (2%) on average, and at most by 0.18 eV (43%), for Cu in InP. That leaves out five in which VASP ended in another spin state, and those in which it gave no value. In 58 tests of r²SCAN, PBEsol and RPBE on small cells, these settings gave forces within 0.5% of those at 600 eV with the default cores.", "doubts": ["A charged defect's binding here includes the electrostatic potential of a charged line, which depends on the distance to the other core, and in a real crystal on its screening.", "Some of these results are doubtful; see the notes after them."], "charge": {"at_the_core": 1, "in_the_perfect_crystal": -1}, "binding_energy_eV": {"r²SCAN": -0.12, "HSE06": 0.08, "dielectric-dependent r²SCAN hybrid": 0.0}, "agreement": "They disagree on the sign. They span 0.20 eV, or 300% of their mean size.", "by_charge": {"+3": {"r²SCAN at the core": "3 P at 2.10–2.12 Å, 0.0 μB, but not stable while the clean core is neutral, so the core itself may hold these carriers", "r²SCAN in the perfect crystal": "not calculated"}, "+2": {"r²SCAN at the core": "3 P at 2.10–2.12 Å, 1.0 μB, but not stable while the clean core is neutral, so the core itself may hold these carriers", "r²SCAN in the perfect crystal": "not calculated"}, "+1": {"r²SCAN at the core": "3 P at 2.10–2.12 Å, 0.0 μB", "r²SCAN in the perfect crystal": "leaves holes in a band"}, "0": {"r²SCAN at the core": "4 P at 2.16–2.20 Å, 1.0 μB", "r²SCAN in the perfect crystal": "leaves holes in a band"}, "−1": {"r²SCAN at the core": "4 P at 2.17–2.20 Å, 0.0 μB", "r²SCAN in the perfect crystal": "4 P at 2.21 Å, 0.0 μB", "binding_eV": {"r²SCAN": -0.26, "HSE06": -0.26}}}, "charge_levels": {"about": "Transitions between the charges that count, in eV above the perfect crystal's valence edge, so with no shallow, hydrogen-like ones. HSE06 has only the charges that r²SCAN makes stable, or nearly so, in or near its gap, at the core or in the crystal. The core's are given only within the window in which the clean core stays neutral, as judged by the clean array's bands and by opening a bond to trap two carriers.", "r²SCAN": {"crystal's_gap": 1.85, "in_the_perfect_crystal": "none found", "window": [0.45, 1.27], "at_the_core": {"+1/−1": 0.99}, "binding_eV_with_the_Fermi_level_at_the_window's_ends": [0.83, -0.26]}, "HSE06": {"crystal's_gap": 2.23, "in_the_perfect_crystal": "none found", "window": [0.75, 1.72], "at_the_core": {"+1/−1": 1.29}, "binding_eV_with_the_Fermi_level_at_the_window's_ends": [0.82, -0.26]}}, "by_place": {"about": "r²SCAN's binding at each unlike place that it relaxed, with the charge −1 there and in the perfect crystal. It leaves out 4 where the defect didn't hold that charge or the other dislocation changed, which may be lower.", "columns": ["x from the core's middle (Å)", "y", "the clean site's volume (% over the crystal's)", "nearest atoms", "binding (eV)"], "rows": [[8.9, -8.9, 0.0, "4 P at 2.21–2.22 Å", 0.0, "between the dislocations"], [2.1, 3.7, -3.0, "4 P at 2.17–2.20 Å", -0.26], [-1.2, 3.8, -4.6, "4 P at 2.16–2.19 Å", -0.26], [2.1, 3.8, -5.1, "4 P at 2.16–2.20 Å", -0.28], [3.5, -2.5, 3.7, "4 P at 2.20–2.34 Å", -0.28], [-0.3, -2.5, 7.1, "4 P at 2.22–2.35 Å", -0.37]]}, "structures_in_r²SCAN": {"about": "Of the main states. Atoms are given in Å from the guest, with z along the line, and at the core y normal to {111}. The crystal's nearest neighbours are 2.36 Å apart. A Löwdin charge depends on its basis, and suits only a comparison of the two places.", "clean_core": {"period_ang": 7.71, "in_7.71_ang_of_line": {"rings_of_3_4_5_or_7_atoms": {"5": 4, "7": 8}, "atoms_without_their_four_usual_neighbours": {"Ga bonded to 1 Ga and 3 P": 4}}, "shortest_and_longest_bonds_ang": {"Ga–P": [2.31, 2.51], "Ga–Ga": [2.46, 2.46]}, "least_and_greatest_bond_angle_deg": [93, 137]}, "at_the_core": {"ang_from_the_core's_middle": 3.4, "side": "the extra half-plane's (compressed)", "clean_site's_Voronoi_volume_percent_over_the_crystal's": 5.8, "clean_site's_neighbours": {"Ga": 1, "P": 3}, "electron's_potential_energy_at_the_clean_site_over_the_far_atoms'_eV": 0.83, "nearest_atoms": "3 P at 2.10–2.12 Å", "ang_off_its_site": 0.64, "host_atoms_that_moved_over_0.3_bonds": 0, "Lowdin_charge_e": 1.36, "moment_added_to_the_cell_muB": 0.0, "charge_correction_eV": 0.07, "atoms": ["Be 0.00 0.00 0.00", "P -0.21 2.09 -0.03", "P 0.48 -0.98 -1.81", "P 0.47 -0.98 1.82", "Ga 2.76 -0.25 1.91", "Ga 2.77 -0.26 -1.93", "Ga 1.98 2.93 -0.01", "Ga -1.22 2.95 1.89", "Ga -1.24 2.91 -1.97", "Ga -3.33 -0.02 1.72", "Ga 0.13 -3.33 1.88", "Ga 0.13 -3.32 -1.89", "Ga -0.40 -0.25 -3.84", "Ga -0.43 -0.22 3.85", "P 3.85 -1.06 -0.01", "P -3.98 -0.98 -0.26", "P 3.04 2.10 1.91", "P 3.05 2.10 -1.93"]}, "in_the_perfect_crystal": {"nearest_atoms": "4 P at 2.21 Å", "ang_off_its_site": 0.0, "host_atoms_that_moved_over_0.3_bonds": 0, "Lowdin_charge_e": 1.38, "moment_added_to_the_cell_muB": 0.0, "charge_correction_eV": 0.06, "atoms": ["Be 0.00 0.00 0.00", "P 0.00 2.21 0.00", "P -2.09 -0.74 0.00", "P 1.04 -0.74 -1.81", "P 1.04 -0.74 1.81", "Ga -2.21 -3.08 0.00", "Ga -3.29 -0.01 -1.88", "Ga -1.08 3.11 -1.88", "Ga 1.11 -3.08 -1.91", "Ga -3.29 -0.01 1.88", "Ga -1.08 3.11 1.88", "Ga 1.11 -3.08 1.92", "Ga 2.17 3.11 0.00", "Ga 3.28 -0.01 -1.91", "Ga 3.28 -0.01 1.92", "Ga 0.02 -0.01 -3.80", "Ga 0.02 -0.01 3.80"]}}, "notes_on_the_results": {"doubts": ["The defect is hardly bound or is repelled, so the value is only that of the best place tried, 3 Å from the core's middle, and would tend to zero farther out."]}, "run_times": ["r²SCAN relaxation of the host alone in the dipole's cell, with a search for lower electronic states, in our DFT code (576 atoms): 44 s on one H200.", "a search of a defect's sites and shapes, with the learned potential PET-MAD, 2 runs (576 atoms): 139 to 328 s each on 16 vCPUs (AMD EPYC, AMD EPYC 9755).", "r²SCAN relaxation of the defect in the dipole's cell, with a search for lower electronic states, in our DFT code, 29 runs (576 atoms): 42 to 147 s each on one H100.", "relaxations with a learned potential, and not DFT, 8 runs (576 atoms): 4 to 9 s each on one shared H100.", "r²SCAN relaxation of the host after the guest has left, in the dipole's cell, with a search for lower electronic states, in our DFT code (576 atoms): 65 s on one H100.", "HSE06 single point of the defect in the dipole's cell, with a search for lower electronic states, in our DFT code, 4 runs (576 atoms): 87 to 95 s each on one H100.", "HSE06 single point of the host alone in the dipole's cell, with a search for lower electronic states, in our DFT code (576 atoms): 79 s on one H200.", "r²SCAN relaxation of carriers that the clean core traps, in the dipole's cell, with a search for lower electronic states, in our DFT code, 2 runs (576 atoms): 54 to 75 s each on one H200.", "HSE06 single point of carriers that the clean core traps, in the dipole's cell, with a search for lower electronic states, in our DFT code (576 atoms): 81 s on one H200.", "dielectric-dependent r²SCAN hybrid single point of the defect in the dipole's cell, with a search for lower electronic states, in our DFT code (576 atoms): 115 s on one H100.", "dielectric-dependent r²SCAN hybrid single point of the host alone in the dipole's cell, with a search for lower electronic states, in our DFT code (576 atoms): 105 s on one H200.", "r²SCAN relaxation of the host alone in the perfect supercell, with a search for lower electronic states, in our DFT code (576 atoms): 35 s on one H200.", "r²SCAN relaxation of the defect in the perfect supercell, with a search for lower electronic states, in our DFT code, 2 runs (576 atoms): 37 to 80 s each on one H200.", "r²SCAN relaxation of the defect in the perfect supercell, with a search for lower electronic states, in our DFT code (576 atoms): 52 s on one H100.", "HSE06 single point of the defect in the perfect supercell, with a search for lower electronic states, in our DFT code (576 atoms): 88 s on one H200.", "HSE06 single point of the host alone in the perfect supercell, with a search for lower electronic states, in our DFT code (576 atoms): 79 s on one H200.", "dielectric-dependent r²SCAN hybrid single point of the defect in the perfect supercell, with a search for lower electronic states, in our DFT code (576 atoms): 120 s on one H200.", "dielectric-dependent r²SCAN hybrid single point of the host alone in the perfect supercell, with a search for lower electronic states, in our DFT code (576 atoms): 112 s on one H200."]}